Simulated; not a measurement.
{"formula": "MgZnSe2", "space_group": "Cm", "property": "point defect", "of": {"defect": "Zn on Se's site", "site": ["Se", "2a", 0.932, 0, 0.3161]}, "method": {"name": "HSE06 supercell at one k-point, with the atoms held where r²SCAN+rVV10 left them after a search in PBEsol, and corrected for its size", "program": "VASP 6.6.1, with our DFT code for the band gap and the permittivities, and pydefect 0.10.1 for the correction", "known_error": "This sort of defect wasn't checked systematically, but donors' levels deeper than 0.1 eV were 0.3 eV from measured ones on average, and anion vacancies' 0.5 eV."}, "notes": ["Charges from +2 to −4 were calculated, in a supercell of 48 atoms whose images lie 10.8 Å apart. There, at one mean-value k-point, away from Γ, VASP relaxed 22 defect structures with PBEsol, and then, with r²SCAN+rVV10, the best at each charge that the defect held. A relaxation stops, often at its first step in the second functional, once it is predicted to gain under 4 meV more in the first or 8 meV in the second, and that gain is counted. One that runs out of steps may have up to 50 meV left. The size correction (after Kumagai and Oba) uses a static permittivity of 7.8 to 8.1 by axis. Of three sites it is on the one that is lowest at a charge of −4, by 1.13 and 1.74 eV in PBEsol. Its other charges were started only there, and on another site its levels may differ. Of the four sites that Se has, only three were calculated.", "Only the nearest neighbours are listed, so longer bonds may be left out.", "The remaining notes are on the crystal's structure and ground state.", "The gap in r²SCAN+rVV10 is typically 20 to 30% too narrow, by our tests."], "caution": "Some of these results are doubtful; see the notes after them.", "structure": {"cell": {"a": 13.558, "b": 4.078, "c": 7.106, "beta": 99.82}, "sites": [["Mg", "2a", 0, 0, 0], ["Mg", "2a", 0.2461, 0, 0.7402], ["Zn", "2a", 0.4944, 0, 0.492], ["Zn", "2a", 0.7483, 0, 0.2495], ["Se", "2a", 0.1913, 0, 0.0683], ["Se", "2a", 0.4371, 0, 0.8005], ["Se", "2a", 0.6781, 0, 0.5452], ["Se", "2a", 0.932, 0, 0.3161]], "relaxed_in": "r²SCAN+rVV10", "starting_structure": "a calculated one from the Alexandria database"}, "values": {"host_band_gap_eV": 3.0, "stable_charges": [2, 1, 0, -1], "further_charges_may_be_stable": true, "transition_levels": [{"charges": "+2/+1", "above_valence_band_eV": 1.59, "below_conduction_band_eV": 1.41}, {"charges": "+1/0", "above_valence_band_eV": 1.73, "below_conduction_band_eV": 1.27}, {"charges": "0/-1", "above_valence_band_eV": 2.78, "below_conduction_band_eV": 0.22}]}, "ground_state": {"method": "r²SCAN+rVV10", "program": "our DFT code", "energy_above_hull_meV_per_atom": 26, "magnetic_order": "none"}, "notes_on_the_results": {"notes": ["VASP then ran HSE06 on five of the defect's structures and on the perfect cell, with the atoms held. Those are the states that were stable in r²SCAN or might become so, and the hybrid hasn't tested any other charge. The valence-band top is the perfect cell's highest level, moved by r²SCAN's step from its k-point to the true top, and the gap of 3.0 eV is HSE06's by our DFT code.", "As the Fermi level rises through the gap, the defect's charge seems to go from +2 to +1, then 0, then −1. (+2/+1) lies 1.59 eV above the valence-band top and 1.41 eV below the conduction-band bottom. (+1/0) lies 1.73 eV above the valence-band top and 1.27 eV below the conduction-band bottom. (0/−1) lies 2.78 eV above the valence-band top and 0.22 eV below the conduction-band bottom.", "Counting from the valence-band top, the study from r²SCAN+rVV10's energies, in the same gap, has (+2/+1) at 1.36 eV; (+1/0) at 1.61 eV; (0/−1) at 2.64 eV.", "At a charge of −1, with one unpaired electron and 66% of the atoms' spin on three Zn, it has 3 Zn at 2.38 Å and 1 Mg at 2.68 Å, where Se had 3 Zn at 2.46 Å and 1 Mg at 2.57 Å, and lies 0.4 Å off the site, and one Zn atom has moved 0.8 Å off its site. At a charge of 0, it has 3 Zn at 2.36 to 2.51 Å and 1 Mg at 2.79 Å, where Se had 3 Zn at 2.46 Å and 1 Mg at 2.57 Å, and lies 0.4 Å off the site, and one Zn atom has moved 0.7 Å off its site. At a charge of +1, with one unpaired electron and 68% of the atoms' spin on three Zn, it has 3 Zn at 2.49 to 2.82 Å and 1 Mg at 3.08 Å, where Se had 3 Zn at 2.46 Å and 1 Mg at 2.57 Å, and lies 0.4 Å off the site. At a charge of +2, it has 3 Zn at 2.80 to 2.89 Å and 1 Mg at 3.27 Å, where Se had 3 Zn at 2.46 Å and 1 Mg at 2.57 Å, and lies 0.5 Å off the site.", "The study in r²SCAN has these doubts, which the hybrid hasn't tested. A separate search, for the crystal's doping limits, found this defect lower, with a formation energy at the valence-band top of −0.30 eV at a charge of +4, though perhaps on another site. So a stable charge or a level may be missing or wrong here.", "The charge +1 is stable by only 0.07 eV, which is within this method's error, so it may not be stable at all. HSE06 often makes so wide a gap too narrow, by a few tenths of an eV or, in the widest, by over 2 eV, so levels may lie further from one edge or both than is given, and one just inside the true gap may be missed.", "Another form of this crystal is 2 meV per atom lower, so this one may be unstable to a distortion that this supercell can't hold."]}, "run_times": {"this_property": ["Our DFT code, r²SCAN single point, 2 runs (8 atoms): 10 s (60 k-points) and 20 s (225 k-points) on 4 vCPUs (AMD EPYC).", "Our DFT code, r²SCAN single point with band energies, 3 runs (8 atoms): from 9 s (60 k-points, bands at 5 k-points) to 26 s (96 k-points, bands at 4 k-points) on 4 vCPUs, summing to 60 s.", "Our DFT code, HSE06 single point (8 atoms, 64 k-points): 33 s on 16 vCPUs (AMD EPYC).", "Our DFT code, r²SCAN DFPT Γ-point phonons, permittivity and Born charges with their ground state (8 atoms, 80 k-points, further k-points of its own for the field's response): 43 s on 16 vCPUs (AMD EPYC).", "pydefect, finite-size charge corrections, 29 runs: 2 to 3 s each on 4 vCPUs, summing to 68 s.", "Its runs, timed or not, include those on the perfect crystal, and the semilocal search for the defect's structures."]}}